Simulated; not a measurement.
{"formula": "CrRh3S4", "space_group": "P-43m", "property": "relaxed structure and formation energy", "method": {"name": "r²SCAN", "program": "dft", "known_error": "On compounds other than oxides and halides in our tests, it missed measured formation enthalpies by 0.06 eV per atom and volumes by 1.6% on average. Its competing phases and elements may have used any of our builds. Put on one zero, their energies agreed within 0.13 meV per atom in nine of ten, but about one magnetic run in fifty ended in another state."}, "notes": ["A learned potential took the relaxation's first steps, and DFT finished it. No distortion of lower symmetry was looked for, except any that an order of spins or orbitals brings, so the crystal may be unstable against one.", "The hull is built from a list of measured and predicted phases of these elements, in the same method. Most of those were relaxed by a learned potential and then loosely by DFT, which in a few left the potential's cell as it was.", "In our tests the cohesive energies of 22 transition metals missed by 0.4 eV per atom on average, and a compound carries its elements' errors in proportion.", "The states at the Fermi level are averaged over about 0.1 eV.", "Our list of phases has no other structure of this formula, so none was compared."], "caution": "Some of these results are doubtful; see the notes after them.", "structure": {"cell": {"a": 5.436}, "sites": [["Cr", "1a", 0, 0, 0], ["Rh", "3d", 0.5, 0, 0], ["S", "4e", 0.231, 0.231, 0.231]], "relaxed_in": "r²SCAN", "before_relaxation": {"source": "a calculated one from the Alexandria database", "space_group": "P-43m", "cell": {"a": 5.478}, "sites": [["Cr", "1a", 0, 0, 0], ["Rh", "3d", 0.5, 0, 0], ["S", "4e", 0.2313, 0.2313, 0.2313]]}}, "values": {"formation_energy_eV_per_atom": -0.49, "energy_above_hull_meV_per_atom": 205, "cohesive_energy_eV_per_atom": 4.44, "band_gap_eV": 0.0, "states_at_fermi_level_per_eV_per_atom": 0.58, "unenhanced_sommerfeld_coefficient_mJ_per_K2_per_mol_of_atoms": 1.37, "density_g_per_cm3": 5.05, "volume_Å3_per_atom": 20.08, "magnetic_order": "none", "dimensions_of_bonding": 3, "is_polar": false, "nearest_neighbours_Å": {"Cr–S": 2.17, "Rh–S": 2.3}, "neighbours": {"Cr": "4 S at 2.17 Å and 6 Rh at 2.72 Å [CrS₄ tetrahedron]", "Rh": "4 S at 2.30 Å and 2 Cr at 2.72 Å [RhS₄ tetrahedron, angles 101 to 114°]", "S": "1 Cr at 2.17 Å and 3 Rh at 2.30 Å"}, "shortest_distances_of_other_pairs_Å": {"Rh–Rh": 3.84}, "lowest_mixture_of_other_formulas": [{"formula": "Rh17S15", "space_group": "Pm-3m", "share_of_atoms": 0.667, "formation_energy_eV_per_atom": -0.553, "structure_is_from": "the Materials Project"}, {"formula": "Cr2S3", "space_group": "R-3", "share_of_atoms": 0.312, "formation_energy_eV_per_atom": -1.044, "structure_is_from": "the Materials Project"}, {"formula": "Rh", "share_of_atoms": 0.021}], "energy_above_that_mixture_meV_per_atom": 205}, "notes_on_the_results": {"notes": ["In a separate calculation of its elastic constants at 0 K, a strain lowered the structure's energy, so it came out mechanically unstable. These values are for it undistorted.", "Through its 4 S, Cr shares edges with 6 Rh. Through its 4 S, Rh shares edges with 2 Cr, and corners with 8 Rh (Rh–S–Rh 113°).", "The formation energy is relative to antiferromagnetic bcc Cr, fcc Rh and orthorhombic S₈.", "No lower state came from starting with parallel or opposed spins."]}, "run_times": {"relaxation_and_ground_state": ["The learned potential PET-OMat, first guess at the structure, which DFT may not use (8 atoms): 9 s on 4 vCPUs (AMD EPYC).", "r²SCAN single point, 12 runs: from 6 s (8 atoms, 7×7×7 k-mesh, light settings) to 25 s (8 atoms, 9×9×9 k-mesh, spin-polarised) on 4 vCPUs (AMD EPYC), summing to 2.8 min.", "r²SCAN single point, 2 runs (16 atoms, spin-polarised, light settings): 15 s (128 k-points) and 22 s (216 k-points) on 16 vCPUs (AMD EPYC).", "r²SCAN relaxation (8 atoms, 256 k-points, 5 steps): 9 s on 4 vCPUs (AMD EPYC).", "r²SCAN relaxation, 2 runs (8 atoms, 256 k-points, spin-polarised, 6 steps): 18 to 20 s each on 16 vCPUs (AMD EPYC).", "r²SCAN single point (16 atoms, 128 k-points, spin-polarised, light settings): 65 s on 4 vCPUs (AMD EPYC).", "r²SCAN single point with band energies (8 atoms, 7×7×7 k-mesh, bands at 68 k-points): 16 s on 4 vCPUs (AMD EPYC).", "Together these used 38 vCPU-minutes."]}}